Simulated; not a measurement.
{"formula": "MgMo2O5", "space_group": "Cmcm", "property": "orbital make-up of the electronic states", "method": {"name": "r²SCAN+U (U = 2.7 eV on Mo), with Löwdin's projections of the states", "program": "our DFT code", "known_error": "In our tests on eleven compounds of Cr to Ni, VASP's U, which acts on other orbitals than our DFT code's, gave the d states 1 to 9 points more of the valence edge, in one made the lowest empty state another band's, and moved the d states' centre up by up to 0.4 eV and the anion's p down by up to 0.6 in the five where those were compared, while another choice of orbitals often changes a share by 10 to 60% of itself."}, "notes": ["Our DFT code projects the states on free atoms' orbitals, made orthogonal by Löwdin's method, and our own script averages over energy, so counts and shares are approximate.", "A shell's centre is the mean energy of the middle 80% of its filled states, over all its element's atoms, and its marks are the means around their 10% and 90% points. Its count includes its share of the bonds, so a formally empty shell has one too.", "What a shell has below the lowest energy that is counted, as in the 2s bands of N, O and F, is left out, so its count can be short.", "Energies are from the valence-band top, and states are counted down to −12 eV. A shell may have gaps between its marks, so its centre is a mean and needn't be a level. Weight in a distant band can pull a mark far out, and the centre too.", "The U lowers the filled states of the shell that it acts on and raises the empty ones, so these figures depend on its size.", "The shares of the highest filled and the lowest empty state are means over any states that are degenerate with them. Those within 0.3 eV can differ, since a flatter band nearby can outweigh that state.", "The rest of the states lies in shells that aren't named, such as most elements' outer s, or in no orbital, as between the atoms. Most metals' empty p shells aren't projected on, so their neighbours' counts and shares take in part of that weight.", "The remaining notes are on the crystal's structure and ground state.", "The gap in r²SCAN+U may be too narrow, but a U on Mo or W can also open a gap in a crystal that is really a metal.", "r²SCAN+U can choose the wrong magnetic order, or give one to a crystal that really has none."], "caution": "The crystal's structure or ground state is in some doubt; see the notes after the results.", "structure": {"cell": {"a": 3.812, "b": 10.216, "c": 10.335}, "sites": [["Mg", "4c", 0, 0.1883, 0.25], ["Mo", "8f", 0, 0.1332, 0.5689], ["O", "4c", 0, 0.7693, 0.25], ["O", "8f", 0, 0.0448, 0.1152], ["O", "8f", 0, 0.3113, 0.0607]], "relaxed_in": "r²SCAN+U (U = 2.7 eV on Mo)", "starting_structure": "a calculated one from the Alexandria database"}, "values": {"filled_shells": {"Mo 4d": {"electrons_per_atom": 3.7, "centre_eV": -3.88, "lower_mark_eV": -6.7, "upper_mark_eV": -0.2}, "O 2p": {"electrons_per_atom": 5.0, "centre_eV": -4.12, "lower_mark_eV": -6.4, "upper_mark_eV": -2.0}}, "shares_within_0.3_eV_of_the_valence_band_top_percent": {"Mo 4d": 55, "O 2p": 40, "the rest": 5}, "shares_within_0.3_eV_of_the_conduction_band_bottom_percent": {"Mo 4d": 72, "O 2p": 21, "the rest": 7}, "shares_of_the_highest_filled_state_percent": {"Mo 4d": 55, "O 2p": 43, "the rest": 3}, "shares_of_the_lowest_empty_state_percent": {"Mo 4d": 76, "O 2p": 16, "the rest": 7}}, "ground_state": {"method": "r²SCAN+U", "program": "our DFT code", "energy_above_hull_meV_per_atom": 95, "magnetic_order": "antiferromagnetic"}, "notes_on_the_results": {"notes": ["The remaining notes are on the crystal's structure and ground state.", "The electrons with a U may settle in several states, and this is the lowest that a search found in this cell.", "A U works against bonds between atoms of Mo or W, and favours moments in their place: in our tests with r²SCAN, it removed the pairs of MoO₂'s measured structure, and took the real La₂Mo₂O₇ from 9 to 67 meV per atom above the hull. Here such atoms have moments and lie near enough to bond, so those moments, the structure and any gap may be false, and the crystal may seem more stable than it is."]}, "run_times": {"this_property": ["Our DFT code, r²SCAN+U single point with density of states (32 atoms, 60 k-points, 528-point k-mesh for the density of states, spin-polarised): 11 min on 16 vCPUs (AMD EPYC)."]}}